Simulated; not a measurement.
{"formula": "Sr2Pt3Si5", "space_group": "Ibam", "property": "Bader charges", "method": {"name": "r²SCAN, with Bader's analysis of the density", "program": "our DFT code", "known_error": "In our tests on over 100 crystals, our DFT code's and VASP's mean charges of an element differed by 0.01 e in the median, and by about 0.3 e at most, in perchlorates, where our DFT code's match a calculation with all the electrons."}, "notes": ["Sites are numbered by element in the order of the structure's list, and are given only where an element's atoms differ by 0.05 e or more.", "A Bader charge is not an oxidation state: in a salt it's usually smaller, and in an alloy it also counts how the atoms share the space.", "Our own script averages the atoms' charges, and gives any maximum of the density on a bond between two like atoms of a non-metal or metalloid to those atoms.", "Electrons between the atoms, as in an electride, count as an atom's unless the density has a maximum there.", "The values leave out spin–orbit coupling."], "values": {"mean_charges_e": {"Sr": 1.37, "Pt": -1.56, "Si": 0.39}, "charges_of_unlike_sites_e": {"Pt1": -1.24, "Pt2": -1.72, "Si1": 0.75, "Si2": 0.33, "Si3": 0.27}, "mean_basin_volumes_Å3": {"Sr": 16.6, "Pt": 24.3, "Si": 15.0}}, "structure": {"cell": {"a": 10.113, "b": 11.859, "c": 6.046}, "sites": [["Sr", "8j", 0.236, 0.3716, 0], ["Pt", "4a", 0, 0, 0.25], ["Pt", "8j", 0.1131, 0.6343, 0], ["Si", "4b", 0.5, 0, 0.25], ["Si", "8g", 0, 0.2334, 0.25], ["Si", "8j", 0.1444, 0.1134, 0]], "relaxed_in": "r²SCAN", "starting_structure": "a calculated one from the Alexandria database"}, "ground_state": {"method": "r²SCAN", "program": "our DFT code", "energy_above_hull_meV_per_atom": 0, "magnetic_order": "none"}, "run_times": {"this_property": ["Our DFT code, r²SCAN single point with Bader charges (20 atoms, 288 k-points): 21 s on 16 vCPUs (AMD EPYC)."]}}